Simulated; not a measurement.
{"formula": "Pb2ZrTiO6", "space_group": "R3m", "property": "point defect", "of": {"defect": "Y on Ti's site"}, "method": {"name": "HSE06 supercell at one k-point, with the atoms relaxed from where r²SCAN left them after a search in PBEsol, and corrected for its size", "program": "VASP 6.6.1, with our DFT code for the band gap and the permittivities, and pydefect 0.10.1 for the correction", "known_error": "Only two deep acceptors' levels were checked, which were 0.06 and 0.13 eV deeper than measured; those tests had no relaxation in the hybrid. This method failed a later check on impurities of many sorts, though it would have passed without the cases in Ge. It missed 11 of 52 measured levels, and we allowed at most a fifth. With each missed one put at a band edge, it was off by 17% of the gap on average, and a guess of mid-gap by 24%. That leaves out 54 more, which it hadn't settled or hadn't been run for. Of the 33 in hosts other than Ge it missed 2, and was off by 9%, against that guess's 24%."}, "notes": ["Charges from +1 to −1 were calculated, in a supercell of 60 atoms whose images lie 10.0 Å apart. There, at one mean-value k-point, away from Γ, VASP relaxed 15 defect structures with PBEsol, and then, with r²SCAN, the best at each charge that the defect held. A relaxation stops, often at its first step in the second functional, once it is predicted to gain under 4 meV more in the first or 8 meV in the second, and that gain is counted. One that runs out of steps may have up to 50 meV left. The size correction (after Kumagai and Oba) uses a static permittivity of 30 to 171 by axis.", "Only the nearest neighbours are listed, so longer bonds may be left out.", "The remaining notes are on the crystal's structure and ground state.", "In a wide-gap oxide of Ti, V, Nb, Ta, Mo or W, the gap in r²SCAN is typically 0 to 15% below the measured edge of absorption, by our tests."], "caution": "Some of these results are doubtful; see the notes after them.", "structure": {"cell": {"a": 5.735, "c": 14.245}, "sites": [["Pb", "3a", 0, 0, 0], ["Pb", "3a", 0, 0, 0.4975], ["Zr", "3a", 0, 0, 0.7296], ["Ti", "3a", 0, 0, 0.2297], ["O", "9b", 0.1667, 0.8333, 0.2936], ["O", "9b", 0.1768, 0.8232, 0.7987]], "relaxed_in": "r²SCAN", "starting_structure": "a calculated one from the Materials Project"}, "values": {"stable_charges": null, "transition_levels": null}, "ground_state": {"method": "r²SCAN", "program": "our DFT code", "energy_above_hull_meV_per_atom": 31, "magnetic_order": "none"}, "notes_on_the_results": {"notes": ["The defect's levels aren't settled, since at a charge of +1 the whole cell rearranged. Started from the same rearrangement, the perfect supercell gains nothing that matters in PBEsol, so the rearrangement is the defect's own, and reaches too far for this cell. The study goes on without counting those runs of the defect, so none of the numbers below is settled.", "VASP then relaxed the perfect cell and four of the defect's structures in HSE06, on the same lattice. The perfect cell's atoms moved by up to 0.03 Å, which gained 0.04 eV, and the defect's structures were given the same moves beforehand. The valence-band top is the perfect cell's highest level, moved by r²SCAN's step from its k-point to the true top. The gap of 3.89 eV is HSE06's by our DFT code on r²SCAN's structure, plus the 0.01 eV by which relaxing widened it at the cell's k-point. These values leave out spin–orbit coupling, which narrows the ground state's gap by 0.04 eV.", "As the Fermi level rises through the gap, the defect's charge goes from 0 to −1. (0/−1) lies 0.30 eV above the valence-band top and 3.59 eV below the conduction-band bottom.", "Counting from the valence-band top, the study from r²SCAN's energies, in HSE06's gap of 3.88 eV on r²SCAN's structure, has (0/−1) at 0.19 eV.", "At a charge of −1, it has 6 O at 2.14 to 2.22 Å, where Ti had 6 O at 1.88 to 2.10 Å. At a charge of 0, with one unpaired electron and 71% of the atoms' spin on one Pb and three O, it has 6 O at 2.16 to 2.28 Å, where Ti had 6 O at 1.88 to 2.10 Å.", "The defect's own relaxation in HSE06 gained 0.05 eV at +1, 0.17 eV at 0 and 0.03 eV at −1.", "At a charge of 0 the defect can capture an electron from the conduction-band bottom, which frees 3.59 eV. Its luminescence isn't settled, since its levels aren't, so these numbers are only for information. The atoms then move, by 7.7 amu^½ Å in mass-weighted distance, and give 0.84 eV to phonons, so the emission peaks at 2.76 eV. Of that relaxation, 0.25 eV is the correction for the cell's size, mostly for the ions' polarisation beyond it. The motion and its forces are only those within the cell. By the forces that set off that motion, the phonons' mean energy is 52 meV, and so the Huang–Rhys factor is 16. That makes the band 0.49 eV wide at half its height in the cold, and 0.56 eV at 300 K. The two states' parabolas cross 2.3 eV up, which is the classical barrier to capture without light. Any error in HSE06's gap passes into these energies.", "At a charge of +1 at least one starting structure didn't settle, or rearranged the whole cell, and is left out. Not every starting structure settled in the search for a distortion that traps a hole at a charge of −1, so a lower state at a charge of 0 may have been missed.", "These further numbers aren't settled. Another state at a charge of +1 isn't counted, since the whole cell rearranged before the hybrid's own relaxation. If it is counted, then by HSE06's own states, at +1, 0 and −1, (+1/−1) lies 0.69 eV above the valence-band top.", "No functional gave this defect settled charges or levels, so there are none to compare.", "The remaining notes are on the crystal's structure and ground state.", "Another structure of this formula, one from the Materials Project in space group P4mm, lies 10 meV per atom below the crystal."]}, "run_times": {"this_property": ["Our DFT code, r²SCAN single point (10 atoms, 4×4×4 k-mesh): 6 s on 4 vCPUs (AMD EPYC).", "Our DFT code, HSE06 single point with band energies (10 atoms, 50 k-points, bands at 3 k-points): 34 s on 16 vCPUs (AMD EPYC).", "Our DFT code, r²SCAN single point with band energies (10 atoms, 5×5×5 k-mesh, bands at 4 k-points): 7 s on 4 vCPUs (AMD EPYC).", "Our DFT code, r²SCAN DFPT Γ-point phonons, permittivity and Born charges with their ground state (10 atoms, 4×4×4 k-mesh, further k-points of its own for the field's response): 17 s on 16 vCPUs (AMD EPYC).", "Our DFT code, r²SCAN DFPT Γ-point phonons with their ground state (10 atoms, 320 k-points): 36 s on 16 vCPUs (AMD EPYC).", "pydefect, finite-size charge corrections, 25 runs: 2 to 4 s each on 4 vCPUs, summing to 55 s.", "Its runs, timed or not, include those on the perfect crystal, and the semilocal search for the defect's structures."]}}